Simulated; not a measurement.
{"formula": "Yb4Os7Ge6", "space_group": "Im-3m", "property": "Bader charges", "method": {"name": "r²SCAN, with Bader's analysis of the density", "program": "our DFT code", "known_error": "In our tests on over 100 crystals, our DFT code's and VASP's mean charges of an element differed by 0.01 e in the median, and by about 0.3 e at most, in perchlorates, where our DFT code's match a calculation with all the electrons."}, "notes": ["Sites are numbered by element in the order of the structure's list, and are given only where an element's atoms differ by 0.05 e or more.", "A Bader charge is not an oxidation state: in a salt it's usually smaller, and in an alloy it also counts how the atoms share the space.", "Our own script averages the atoms' charges, and gives any maximum of the density on a bond between two like atoms of a non-metal or metalloid to those atoms.", "Electrons between the atoms, as in an electride, count as an atom's unless the density has a maximum there.", "The values leave out spin–orbit coupling.", "The remaining notes are on the crystal's structure and ground state.", "r²SCAN binds trivalent Yb too weakly, by about 0.6 eV for each Yb atom beyond its usual error, and divalent YbCl₂ by 0.4, in our tests against measurement. It also puts Yb's filled 4f levels too high, which narrows the gap of a compound of divalent Yb or closes it.", "r²SCAN can give a metal moments that are too large, or that the real one lacks, and can choose the wrong order."], "caution": "The crystal's structure or ground state is in some doubt; see the notes after the results.", "structure": {"cell": {"a": 8.271}, "sites": [["Yb", "8c", 0.25, 0.25, 0.25], ["Os", "2a", 0, 0, 0], ["Os", "12d", 0.25, 0, 0.5], ["Ge", "12e", 0.3097, 0, 0]], "relaxed_in": "r²SCAN", "starting_structure": "a calculated one from the Materials Project"}, "values": {"mean_charges_e": {"Yb": 1.49, "Os": -0.69, "Ge": -0.19}, "charges_of_unlike_sites_e": {"Os1": -0.76, "Os2": -0.68}, "mean_basin_volumes_Å3": {"Yb": 13.2, "Os": 19.3, "Ge": 15.9}}, "ground_state": {"method": "r²SCAN", "program": "our DFT code", "energy_above_hull_meV_per_atom": 71, "magnetic_order": "antiferromagnetic"}, "notes_on_the_results": {"notes": ["The remaining notes are on the crystal's structure and ground state.", "Spin–orbit coupling takes the ground state's density of states at the Fermi level from 0.77 to 1.12 per eV per atom. So large a change may come from a sharp peak, and is then unreliable."]}, "run_times": {"this_property": ["Our DFT code, r²SCAN single point with Bader charges (34 atoms, 256 k-points, spin-polarised): 3.8 min on 16 vCPUs (AMD EPYC)."]}}